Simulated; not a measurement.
{"formula": "La6BiO12", "space_group": "R-3", "property": "surface energy and work function", "of": {"face": "(2 1 -3 4)", "termination": "2 O, with LaO at 0.13 Å beneath it as cut"}, "method": {"name": "r²SCAN on a slab", "program": "dft", "known_error": "In our r²SCAN tests on four faces of Fe and Ni, work functions were 0.25 to 1.0 eV too low, and Fe's mean surface energy matched measurement; other magnets' are untested."}, "notes": ["The slab was started in the crystal's magnetic order, and no other was tried at the face.", "The surface stress is rough: in our test on one face of a metal, it went from 0.8 to 1.9 N/m with the mesh and the thickness.", "The cut breaks 14.1 La–O (2.36 to 2.70 Å) and 1.3 Bi–O (2.13 Å) bonds per nm², for the two new faces together.", "The slab is bare and stoichiometric. A learned potential (PET-OMat) chose its cut and starting positions, from which r²SCAN relaxed it. A reconstruction may have been missed, and no other thickness was tried.", "The values leave out spin–orbit coupling.", "The remaining notes are on the crystal's structure and ground state.", "Without a U, r²SCAN can turn an insulating oxide or halide with moments into a metal.", "r²SCAN can give a metal moments that are too large, or that the real one lacks, and can choose the wrong order."], "structure": {"cell": {"a": 10.459, "c": 9.963}, "sites": [["La", "18f", 0.0495, 0.2576, 0.652], ["Bi", "3a", 0, 0, 0], ["O", "18f", 0.0371, 0.226, 0.4027], ["O", "18f", 0.0425, 0.1933, 0.8915]], "relaxed_in": "r²SCAN", "starting_structure": "a calculated one from the Alexandria database", "slab": {"atoms": 114, "thickness_A": 12.1, "surface_cell": {"a": 6.89, "b": 22.76, "gamma": 84.7}}}, "values": {"surface_energy_J_per_m2": 0.87, "work_function_eV": 4.9, "tensile_surface_stress_averaged_over_directions_N_per_m": 0.5, "outer_atoms_move_out_from_slab_middle_A": {"O": -0.11}}, "ground_state": {"method": "r²SCAN", "program": "dft", "energy_above_hull_meV_per_atom": 36, "magnetic_order": "ferromagnetic"}, "notes_on_the_results": {"notes": ["The slab has a gap of 0.19 eV, at whose middle the Fermi level is taken.", "The remaining notes are on the crystal's structure and ground state.", "The ground state's Fermi level lies less than 0.1 eV below a gap of about 2.4 eV, with 1 hole between them for every 19 atoms."]}, "run_times": {"this_property": ["The learned potential PET-OMat, first guess at the structure, which DFT may not use (19 atoms): 11 s on 4 vCPUs (Intel Xeon).", "The learned potential PET-OMat, screening and relaxations of candidate slabs, 6 runs: from 11 s (at most 96 atoms) to 4.4 min (at most 96 atoms, 13 faces) on 16 vCPUs (AMD EPYC), summing to 10 min.", "r²SCAN relaxation in a fixed cell, 3 runs (spin-polarised, cell with vacuum, 8 steps): from 7.6 min (76 atoms, 18 k-points) to 12 min (114 atoms, 12 k-points) on 16 vCPUs (AMD EPYC), summing to 30 min.", "r²SCAN single point, 6 runs (spin-polarised): from 2.0 min (19 atoms, 672 k-points) to 9.3 min (114 atoms, 24 k-points, cell with vacuum) on 16 vCPUs (AMD EPYC), summing to 31 min.", "r²SCAN single point with band energies, 3 runs (spin-polarised, cell with vacuum): from 6.9 min (76 atoms, 32 k-points, bands at 17 k-points) to 13 min (114 atoms, 24 k-points, bands at 11 k-points) on 16 vCPUs (AMD EPYC), summing to 33 min.", "Together these used 28 vCPU-hours.", "These runs were for 3 cuts of its faces together."]}}